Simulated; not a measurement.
{"formula": "Ba2LaAg5O6", "space_group": "C2/m", "property": "relaxed structure and formation energy", "method": {"name": "r²SCAN", "program": "dft", "known_error": "On oxides and halides in our tests, it missed measured formation enthalpies by 0.07 eV per atom and volumes by 1% on average. Its competing phases and elements may have used any of our builds. Put on one zero, their energies agreed within 0.13 meV per atom in nine of ten, but about one magnetic run in fifty ended in another state."}, "notes": ["The hull is built from a list of measured and predicted phases of these elements, in the same method. Most of those were relaxed by a learned potential and then loosely by DFT, which in a few left the potential's cell as it was.", "In our tests the cohesive energies of 22 transition metals missed by 0.4 eV per atom on average, and a compound carries its elements' errors in proportion.", "A label such as Ag1 counts that element's sites, in the structure's order.", "Our list of phases has no other structure of this formula, so none was compared.", "r²SCAN puts Cu's and Ag's filled d levels too high, so such a compound's gap is typically 0.8 to 1.5 eV too narrow, and can close."], "structure": {"cell": {"a": 12.708, "b": 3.675, "c": 10.502, "beta": 103.43}, "sites": [["Ag", "2a", 0, 0, 0], ["Ag", "4i", 0.0208, 0, 0.7547], ["Ag", "4i", 0.3405, 0, 0.0597], ["Ba", "4i", 0.276, 0, 0.6986], ["La", "2d", 0, 0.5, 0.5], ["O", "4i", 0.1105, 0, 0.4394], ["O", "4i", 0.1548, 0, 0.1088], ["O", "4i", 0.3756, 0, 0.2887]], "relaxed_in": "r²SCAN", "before_relaxation": {"source": "a calculated one from the Open Quantum Materials Database", "space_group": "C2/m", "cell": {"a": 12.679, "b": 3.693, "c": 10.576, "beta": 103.09}, "sites": [["Ag", "2a", 0, 0, 0], ["Ag", "4i", 0.0163, 0, 0.7524], ["Ag", "4i", 0.3397, 0, 0.0607], ["Ba", "4i", 0.2739, 0, 0.695], ["La", "2d", 0, 0.5, 0.5], ["O", "4i", 0.1125, 0, 0.444], ["O", "4i", 0.1542, 0, 0.1155], ["O", "4i", 0.378, 0, 0.29]]}}, "values": {"formation_energy_eV_per_atom": -1.518, "energy_above_hull_meV_per_atom": 91, "cohesive_energy_eV_per_atom": 4.33, "band_gap_eV": 1.23, "gap_is_direct": false, "least_direct_gap_eV": 1.55, "density_g_per_cm3": 7.3, "volume_Å3_per_atom": 17.04, "magnetic_order": "none", "dimensions_of_bonding": 3, "is_polar": false, "nearest_neighbours_Å": {"Ag–O": 2.03, "La–O": 2.41, "Ba–O": 2.69}, "neighbours": {"Ag1": "2 O at 2.03 Å (180° apart) and 6 Ag (2 at 2.65 and 4 at 2.91 Å)", "Ag2": "4 O (1 at 2.31, 2 at 2.37 and 1 at 2.92 Å), 3 Ag (1 at 2.65 and 2 at 2.95 Å) and 2 La at 3.20 Å", "Ag3": "4 O (1 at 2.34, 1 at 2.53 and 2 at 2.56 Å) and 6 Ag (2 at 2.91, 2 at 2.95 and 2 at 2.98 Å)", "Ba": "7 O at 2.69 to 3.03 Å", "La": "6 O (2 at 2.41 and 4 at 2.48 Å) and 4 Ag at 3.20 Å [LaO₆ octahedron, angles 85 to 95°]", "O1": "1 Ag at 2.31 Å, 2 La at 2.48 Å and 3 Ba (2 at 2.92 and 1 at 3.03 Å)", "O2": "5 Ag (1 at 2.03, 3 at 2.53 to 2.56 and 1 at 2.92 Å) and 2 Ba at 2.72 Å", "O3": "3 Ag (1 at 2.34 and 2 at 2.37 Å), 1 La at 2.41 Å and 2 Ba at 2.69 Å"}, "shortest_distances_of_other_pairs_Å": {"Ag–Ba": 3.43, "Ba–Ba": 3.67, "La–La": 3.67, "Ba–La": 3.9}, "lowest_mixture_of_other_formulas": [{"formula": "BaAgO2", "space_group": "P4/mmm", "share_of_atoms": 0.571, "formation_energy_eV_per_atom": -1.62, "structure_is_from": "the Materials Project"}, {"formula": "La2AgO4", "space_group": "I4/mmm", "share_of_atoms": 0.25, "formation_energy_eV_per_atom": -2.733, "structure_is_by_analogy": true}, {"formula": "Ag", "share_of_atoms": 0.179}], "energy_above_that_mixture_meV_per_atom": 91}, "notes_on_the_results": {"notes": ["DFT reaches this structure both by itself and after a learned potential has taken the relaxation's first steps. No distortion of lower symmetry was looked for, except any that an order of spins or orbitals brings, so the crystal may be unstable against one.", "Through its 2 O, Ag1 shares corners with 8 Ag (Ag–O–Ag 62 to 135°) and 4 Ba. Through its 4 O, Ag2 shares edges with 3 Ba and 2 La, and corners with 8 Ag (Ag–O–Ag 62 to 163°) and 3 Ba. Through its 4 O, Ag3 shares edges with 2 Ag and 3 Ba, and corners with 10 Ag (Ag–O–Ag 78 to 163°), 2 Ba and 1 La. Through its 7 O, Ba shares faces with 2 Ba, edges with 6 Ag, 2 Ba and 3 La, and corners with 7 Ag and 2 La. Through its 6 O, La shares edges with 4 Ag, 6 Ba and 2 La, and corners with 2 Ag and 4 Ba.", "The formation energy is relative to fcc Ag, bcc Ba, double hcp La and O₂ molecules.", "No moments survive from a start with parallel spins.", "The band gap is indirect, from the zone-boundary point k = (1, 0, −0.5) to Γ. The least direct gap lies at Γ. Here k is in the reciprocal axes of the conventional cell."]}, "run_times": {"relaxation_and_ground_state": ["The learned potential PET-MAD, first guess at the structure, which DFT may not use (14 atoms): 12 s on 4 vCPUs (AMD EPYC).", "r²SCAN single point, 3 runs (14 atoms): from 21 s (40 k-points, spin-polarised) to 24 s (60 k-points, spin-polarised) on 4 vCPUs (AMD EPYC), summing to 68 s.", "r²SCAN relaxation (14 atoms, 60 k-points, 7 steps): 13 s on 16 vCPUs (AMD EPYC).", "r²SCAN relaxation (14 atoms, 36 k-points, 6 steps): 21 s on 4 vCPUs (AMD EPYC).", "r²SCAN single point with band energies (14 atoms, 48 k-points, bands at 99 k-points): 12 s on 16 vCPUs (AMD EPYC).", "r²SCAN single point with band energies, 2 runs (14 atoms, 48 k-points): 12 s (bands at 25 k-points) and 12 s (bands at 15 k-points) on 4 vCPUs (AMD EPYC).", "Together these used 15 vCPU-minutes."]}}